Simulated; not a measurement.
{"title": "CF₄ breaking the Si–O back bond of (*O)₃SiF, on α-cristobalite SiO₂(101) with 4.9 F per nm²", "sort": "cleavage of a back bond", "process": "chemical etching, by neutral molecules or atoms in a vacuum, with no ions, light or solvent", "equation": "(*O)₃SiF + CF₄(g) → (*O)₂SiF₂ + *OCF₃", "notation": "A star marks an atom that is bound to the rest of the solid, a dot a dangling bond, and (g) one molecule or atom in the gas.", "surface": "α-cristobalite SiO₂(101) with 4.9 F per nm².", "molecules": ["CF₄, carbon tetrafluoride"], "series": [{"series": "A molecule breaks one of a surface atom's bonds (the proton's relay: none; the surface: α-cristobalite SiO₂(101) with 4.9 F per nm²; the site: 1; the bond: to *O (a back bond); the atom's end groups: F; the atom's bonds to the solid: 3)", "what_changes": "the etchant", "here": "CF₄"}, {"series": "A molecule breaks one of a surface atom's bonds (the etchant: CF₄; the proton's relay: none; the atom's end groups: F; the atom's bonds to the solid: 3; the kind of bond: one to the solid)", "what_changes": "the surface and its site", "here": "α-cristobalite SiO₂(101) with 4.9 F per nm²; site 1; (*O)₃SiF; bond to *O (a back bond)"}, {"series": "A molecule breaks one of a surface atom's bonds (the etchant: CF₄; the proton's relay: none; the surface: α-cristobalite SiO₂(101) with 4.9 F per nm²; the site: 1; the atom's end groups at first: F; the kind of bond: one to the solid; the earlier steps' gas: HF)", "what_changes": "the number of earlier steps on that atom", "here": "0, (*O)₃SiF, bond to *O (a back bond)"}], "method": {"slab": "The slab was cut from the bulk crystal, with two sheets of tetrahedra. Its lowest layers are held at the bulk's places, and their cut bonds are capped with H. Its top was annealed with the learned potential PET-MAD-S 1.6, and r²SCAN+rVV10 then chose among several forms. For this record DFT relaxed all but the 40 held atoms of the slab's 104 (Si₃₂H₈O₅₆F₈), in a periodic cell of 12.86 by 12.86 Å at 99° (1.63 nm²) that is 22.5 Å high. The cell's sides and the held atoms' places were set beforehand, with our DFT code, another plane-wave PAW code.", "dft": "Plane-wave PAW DFT in VASP 6.6.1, with a cutoff of 500 eV, the Γ point alone, Gaussian smearing of 0.01 eV and a dipole correction. Each gas is one molecule in a box, at the same cutoff. The PAW datasets are VASP's C_GW_new, F_GW_new, H_GW, O_GW_new and Si, whose projectors are applied in real space on slabs. Structures were converged on r²SCAN+rVV10's own forces, to 0.03 eV/Å unless a doubt says otherwise, by our optimiser, in which a learned potential only chooses the next point. Each energy is then a single point from a fresh start, with its total moment held at a whole number. Where a closed shell on a slab had orbitals that polarise easily, or a narrow gap, a start with opposed moments was tried too, and a triplet if that won, if the gap was narrow or, in r²SCAN+rVV10, if one atom had filled and empty levels close together. A molecule with a small gap was tried at other total moments. Other methods began from r²SCAN+rVV10's moments, and on a slab kept an open shell's total. The lowest state is given, and that search can miss a lower one. The values in HSE06-D3(BJ), rev-vdW-DF2 and RPBE are such single points on r²SCAN+rVV10's structures, and not those methods' own minima or saddles. RPBE has no dispersion term, so can put a state that dispersion binds, as it does a large adsorbed molecule, far too high. Short launches in RPBE start each run, seed its spins, and print the charges of r²SCAN+rVV10's orbitals, which they then hold still. Their energies and forces, of which VASP can warn, aren't used. HSE06's exact exchange is on VASP's coarser grid (PRECFOCK = Fast), which by an estimate puts about 1% of such cases off by 0.02 to 0.05 eV, or over 10% of a small value.", "search": "Paths were searched with the potential PET-MAD (PET-MAD-S 1.6, learned from r²SCAN without spin), with D3(BJ) added. From 3 choices of reacting atoms it relaxed 100 poses with the bonds half made, tried to climb from 7 of them to saddles, and drove the bonds from 10 other starts, and found 10 paths, repeats included. 3 of the lowest paths were then tried in DFT. The record gives one that runs downhill from the gas if there is one, and otherwise the lowest, preferring those without side reactions. Each saddle has a negative curvature in DFT, and was followed down on both sides. A lower path, or another reaction altogether, may exist. Any barrier between the gas and the path's start wasn't searched for in DFT. Beside those counts, a second search from 26 new starts, with another learned potential, offered DFT no further path. The lowest product was also sought by a second search, from new starts.", "clusters": "A value “on a cluster” is the slab's in HSE06-D3(BJ), plus the named method's less HSE06-D3(BJ)'s on CH5F5O3Si2, which is cut from each structure around the reacting atoms, with H on its 5 cut bonds. A gas is its own cluster. Those runs are PySCF's, all-electron and scalar-relativistic (X2C), with density fitting and no counterpoise correction. The functionals are in x2c-TZVPPall with added diffuse functions, and the VV10 and rVV10 terms are evaluated on densities that were converged without them. CCSD(T) is on restricted Hartree–Fock orbitals in x2c-TZVPPall, with a frozen core, and without the empty natural orbitals that MP2 and HSE06 hardly fill. MP2 adds those orbitals and the step to x2c-QZVPPall with diffuse functions, without extrapolating. Whatever the cluster leaves out, such as most of a molecule's binding by dispersion, stays the hybrid's. As a test of the cut, the change from r²SCAN+rVV10 to HSE06-D3(BJ) in the barrier differs by 0.04 eV between cluster and slab, or 1% of that value. In six steps of deposition, ωB97M-V's values on a cluster lay a mean 0.07 eV (6%) from its values on the whole slab in our DFT code, mostly binding more, and 0.19 eV (25%) for one adsorption.", "zero_point_terms": "They are harmonic, from the vibrations of 11 atoms at and around the reacting bonds, with all the others held. DFT's are from central differences of 0.03 Å, which soften the turning of an X–H, so that a free H₂'s or HF's reads up to about 200i cm⁻¹. "}, "known_errors": ["Where 17 saddles from the same search were set against experiments, mostly for small molecules on silicon and metals, r²SCAN+rVV10's energy from the gas was off by 0.38 eV on average (70% of their mean size), and too low in 16. Against seven measured activation energies of eliminations from silanes, halodisilanes and germanes in the gas, r²SCAN+rVV10 with zero-point terms was off by 0.18 eV on average (8%), and missed our mark on the changes between like reactions (0.28 eV off, or about 100% of their mean size). On those molecules ωB97M-V (7%) and CCSD(T) (5%) met our marks. The highest step of one atom's removal didn't predict the measured activation energies of eight whole etches of Si and SiO₂, and missed our mark. Three of those, all by halogens or their atoms, had a stage for which no path to a stable product was found, and the other five were off by 0.8 eV on average (about 80%). These checks, and any counts of repeated searches, are from calculations in our DFT code, another code. The quickest 26 of 28 steps that were searched afresh in both codes had the same sort of outcome, though in one a search found only a part of the path. Their r²SCAN+rVV10 barriers and other energies differed by a mean 0.018 eV (under 2%), and by at most 0.05 eV but for two reaction energies (0.13 and 0.28 eV), whose searches probably found different products. The other 2 weren't compared.", "In a random 44 steps with a whole barrier, a harder search from another seed moved that by a mean 0.04 eV (3%), and lowered no highest saddle by over 0.05 eV, but in two it found only a barrier 0.3 or 0.5 eV (5 or 48%) higher. Of eight with a partial or stray path, it lowered one by 1.05 eV (75% of those barriers' mean). Of 11 with no barrier, it gave a saddle in one. ", "Energies are electronic ones, extrapolated to no smearing, with no zero-point, thermal or entropy terms and no spin–orbit coupling. They hold for this slab and coverage, and the slab's size wasn't varied for this case."], "reacting_bonds": {"mechanism_searched": "The reacting Si atom gains F, and the O atom from which it parts gains CF₃.", "site_and_mechanism": "directly", "bonds_to_form": ["Si81–F106", "O85–C105"], "bonds_to_break": ["F106–C105", "Si81–O85"]}, "outcome": "One saddle was found on the path.", "values": [{"quantity": "barrier", "definition": "The energy of the saddle less that of the path's start.", "eV": {"r²SCAN+rVV10": 3.37, "CCSD(T) on a cluster": 3.85, "HSE06-D3(BJ)": 3.7, "rev-vdW-DF2": 3.21, "RPBE": 3.56, "ωB97M-V on a cluster": 3.64}, "agreement": "The slab's 3 methods with dispersion span 0.49 eV, or 15% of r²SCAN+rVV10's value.", "zero_point_term_to_add_eV": {"r²SCAN+rVV10": -0.03}}, {"quantity": "saddle's energy from the gas", "definition": "The energy of the saddle less that of the reactants apart. It's negative where the saddle lies below the gas's level.", "eV": {"r²SCAN+rVV10": 3.13, "CCSD(T) on a cluster": 3.69, "HSE06-D3(BJ)": 3.56, "rev-vdW-DF2": 3.04, "RPBE": 3.72, "ωB97M-V on a cluster": 3.47}, "agreement": "The slab's 3 methods with dispersion agree on the sign, and span 0.52 eV, or 17% of r²SCAN+rVV10's value. RPBE, without dispersion, has the same sign as r²SCAN+rVV10.", "zero_point_term_to_add_eV": {"r²SCAN+rVV10": -0.02}}, {"quantity": "reverse barrier", "definition": "The energy of the saddle less that of the path's end.", "eV": {"r²SCAN+rVV10": 2.75, "CCSD(T) on a cluster": 3.14, "HSE06-D3(BJ)": 2.92, "rev-vdW-DF2": 2.47, "RPBE": 2.24, "ωB97M-V on a cluster": 2.91}, "agreement": "The slab's 3 methods with dispersion span 0.45 eV, or 16% of r²SCAN+rVV10's value.", "zero_point_term_to_add_eV": {"r²SCAN+rVV10": -0.05}}, {"quantity": "largest rise", "definition": "Each method's own largest rise from one state to a later one, between the reactants and the products, among the states that it calculated. In r²SCAN+rVV10 it's from the path's start to the saddle.", "eV": {"r²SCAN+rVV10": 3.37, "CCSD(T) on a cluster": 3.85, "HSE06-D3(BJ)": 3.7, "rev-vdW-DF2": 3.21, "RPBE": 3.72, "ωB97M-V on a cluster": 3.64}, "agreement": "The slab's 3 methods with dispersion span 0.49 eV, or 15% of r²SCAN+rVV10's value.", "zero_point_term_to_add_eV": {"r²SCAN+rVV10": -0.03}}, {"quantity": "adsorption energy", "definition": "The energy of the path's start less that of the reactants apart. It's negative where the gas binds, before it reacts. Only places near the reacting sites were searched.", "eV": {"r²SCAN+rVV10": -0.24, "CCSD(T) on a cluster": -0.15, "HSE06-D3(BJ)": -0.14, "rev-vdW-DF2": -0.17, "RPBE": 0.16, "ωB97M-V on a cluster": -0.16}, "agreement": "The slab's 3 methods with dispersion agree on the sign, and span 0.10 eV, or 42% of r²SCAN+rVV10's value. RPBE, without dispersion, has the opposite sign to r²SCAN+rVV10.", "zero_point_term_to_add_eV": {"r²SCAN+rVV10": 0.01}}, {"quantity": "reaction energy", "definition": "The energy of the path's end less that of the reactants apart. It's negative where the step releases energy. The product is the minimum in which this path ends, and may not be the lowest.", "eV": {"r²SCAN+rVV10": 0.38, "CCSD(T) on a cluster": 0.56, "HSE06-D3(BJ)": 0.64, "rev-vdW-DF2": 0.58, "RPBE": 1.47, "ωB97M-V on a cluster": 0.56}, "agreement": "The slab's 3 methods with dispersion agree on the sign, and span 0.26 eV, or 68% of r²SCAN+rVV10's value. RPBE, without dispersion, has the same sign as r²SCAN+rVV10.", "zero_point_term_to_add_eV": {"r²SCAN+rVV10": 0.03}}], "rate_constants": {"about": "log₁₀ of rates in s⁻¹ over one saddle at one site, by harmonic transition-state theory. Each takes its method's energies, and r²SCAN+rVV10's quantum vibrations of the atoms that the zero-point terms cover, with those under 50 cm⁻¹ raised to that. The spread is that of the methods with dispersion. It isn't the whole error, since tunnelling, other paths, anharmonic motion and the other atoms' entropy are left out. None is given where a barrier is too low for the theory, or from a molecule that the method binds by under 3kT. They haven't been checked against measurements, and aren't rates of growth or etching.", "tables": [{"of": "From the gas over the saddle. It's for a free site and an ideal gas at 1 Torr, and holds while adsorbed molecules mostly desorb again. None is given where they would mostly fill the site.", "rates": [{"celsius": 25, "log10_per_second": {"r²SCAN+rVV10": -51.4, "CCSD(T) on a cluster": -60.9, "HSE06-D3(BJ)": -58.7, "rev-vdW-DF2": -49.9, "RPBE": -61.3, "ωB97M-V on a cluster": -57.2}, "spread_in_decades": 11.0}, {"celsius": 250, "log10_per_second": {"r²SCAN+rVV10": -28.3, "CCSD(T) on a cluster": -33.7, "HSE06-D3(BJ)": -32.5, "rev-vdW-DF2": -27.5, "RPBE": -34.0, "ωB97M-V on a cluster": -31.6}, "spread_in_decades": 6.2}, {"celsius": 600, "log10_per_second": {"r²SCAN+rVV10": -15.8, "CCSD(T) on a cluster": -19.1, "HSE06-D3(BJ)": -18.3, "rev-vdW-DF2": -15.3, "RPBE": -19.2, "ωB97M-V on a cluster": -17.8}, "spread_in_decades": 3.8}]}, {"of": "From the path's start over the saddle. The molecule can desorb instead, so this doesn't rank gases by how readily they react.", "rates": [{"celsius": 25, "log10_per_second": {"r²SCAN+rVV10": -44.9, "CCSD(T) on a cluster": -53.0, "HSE06-D3(BJ)": -50.6, "rev-vdW-DF2": -42.3, "RPBE": null, "ωB97M-V on a cluster": -49.4}, "spread_in_decades": 10.7}, {"celsius": 250, "log10_per_second": {"r²SCAN+rVV10": -20.6, "CCSD(T) on a cluster": -25.2, "HSE06-D3(BJ)": null, "rev-vdW-DF2": -19.1, "RPBE": null, "ωB97M-V on a cluster": -23.1}}, {"celsius": 600, "log10_per_second": {"r²SCAN+rVV10": -7.6, "CCSD(T) on a cluster": null, "HSE06-D3(BJ)": null, "rev-vdW-DF2": null, "RPBE": null, "ωB97M-V on a cluster": null}}]}, {"of": "Backwards from the path's end over the saddle.", "rates": [{"celsius": 25, "log10_per_second": {"r²SCAN+rVV10": -32.7, "CCSD(T) on a cluster": -39.3, "HSE06-D3(BJ)": -35.6, "rev-vdW-DF2": -27.9, "RPBE": -24.2, "ωB97M-V on a cluster": -35.5}, "spread_in_decades": 11.4}, {"celsius": 250, "log10_per_second": {"r²SCAN+rVV10": -12.9, "CCSD(T) on a cluster": -16.6, "HSE06-D3(BJ)": -14.5, "rev-vdW-DF2": -10.1, "RPBE": -8.0, "ωB97M-V on a cluster": -14.4}, "spread_in_decades": 6.5}, {"celsius": 600, "log10_per_second": {"r²SCAN+rVV10": -2.3, "CCSD(T) on a cluster": -4.5, "HSE06-D3(BJ)": -3.3, "rev-vdW-DF2": -0.6, "RPBE": 0.6, "ωB97M-V on a cluster": -3.2}, "spread_in_decades": 3.9}]}]}, "notes": ["A separate search over sites and conformers found no product of this equation alone that lies more than 0.05 eV below this path's."], "states": {"about": "All of these are r²SCAN+rVV10's, unless a key names another method. An atom's number is its place in the cell, and a bonded neighbour is any atom within about 1.3 times the sum of the covalent radii, which at a saddle can be a mere contact. Energies count from the surface before the step, with any arriving gas far away. An imaginary wavenumber is from DFT's curvature along a direction that the optimiser's model gave, so its size is roughly a lower limit. Stiff vibrations are the harmonic ones above 1300 cm⁻¹, of the atoms around the reacting bonds alone. A slab's gap and edges are those of the whole thin slab at its k-points, surface states and underside included, so they aren't the material's own. Where a molecule has no bound empty level, its LUMO is a state of its box. The dipole is the whole cell's, and is positive where its positive end is on top. Bader's charges are from VASP's smooth valence density, in basins that critic2 found, and in tests lay up to 0.23 e from those of our DFT code (about 6% of Si's, and 10% of H's). ", "in_order": [{"state": "the surface before the step", "is": "a minimum", "lengths_Å": {"Si81–O85": 1.61}, "bonded_neighbours_Å": {"Si81": "F101 1.57, O85 1.61, O78 1.61, O57 1.62", "O85": "Si81 1.61, Si61 1.61"}, "bader_charges_e": {"Si81": 3.26, "O85": -1.61}, "gap_eV": {"r²SCAN+rVV10": 7.07, "HSE06-D3(BJ)": 8.23}, "band_edges_from_the_vacuum_eV": {"r²SCAN+rVV10": {"highest_filled": -9.39, "lowest_empty": -2.33}, "HSE06-D3(BJ)": {"highest_filled": -10.3, "lowest_empty": -2.07}}, "dipole_e_Å": -1.08, "angles_deg": {"Si81–O85–Si61": 140}}, {"state": "the arriving gas", "is": "a molecule of CF₄", "lengths_Å": {"F106–C105": 1.32}, "bonded_neighbours_Å": {"C105": "F108 1.32, F109 1.32, F106 1.32, F107 1.32", "F106": "C105 1.32"}, "bader_charges_e": {"C105": 2.64, "F106": -0.66}, "homo_lumo_gap_eV": {"r²SCAN+rVV10": 10.78, "HSE06-D3(BJ)": 11.86}}, {"state": "the path's start", "is": "a minimum", "energy_eV": -0.24, "lengths_Å": {"Si81–F106": 3.39, "O85–C105": 3.44, "F106–C105": 1.34, "Si81–O85": 1.61}, "bonded_neighbours_Å": {"Si81": "F101 1.57, O85 1.61, O78 1.61, O57 1.62", "O85": "Si81 1.61, Si61 1.61", "C105": "F107 1.32, F108 1.32, F109 1.33, F106 1.34", "F106": "C105 1.34"}, "bader_charges_e": {"Si81": 3.26, "O85": -1.61, "C105": 2.62, "F106": -0.67, "sum over the atoms from the gas": -0.01}, "gap_eV": {"r²SCAN+rVV10": 7.07, "HSE06-D3(BJ)": 8.23}, "dipole_e_Å": -1.03}, {"state": "the saddle", "is": "a saddle", "energy_eV": 3.13, "lengths_Å": {"Si81–F106": 1.74, "O85–C105": 2.35, "F106–C105": 2.19, "Si81–O85": 1.7}, "angles_deg": {"C105–F106–Si81": 107, "O85–Si81–F106": 83, "F106–C105–O85": 60, "Si81–O85–C105": 102}, "imaginary_wavenumber_per_cm": 231, "stiff_vibrations_per_cm": [1457, 1548], "bonded_neighbours_Å": {"Si81": "F101 1.61, F106 1.74, O78 1.64, O85 1.70, O57 1.71", "O85": "Si61 1.63, Si81 1.70", "C105": "F107 1.26, F108 1.26, F109 1.27", "F106": "Si81 1.74"}, "bader_charges_e": {"Si81": 3.29, "O85": -1.54, "C105": 2.57, "F106": -0.79, "sum over the atoms from the gas": -0.06}, "gap_eV": {"r²SCAN+rVV10": 2.29, "HSE06-D3(BJ)": 3.52}, "dipole_e_Å": -0.27}, {"state": "the path's end", "is": "a minimum", "energy_eV": 0.38, "lengths_Å": {"Si81–F106": 1.56, "O85–C105": 1.36, "F106–C105": 2.67, "Si81–O85": 3.03}, "bonded_neighbours_Å": {"Si81": "F106 1.56, F101 1.57, O57 1.60, O78 1.61", "O85": "C105 1.36, Si61 1.65", "C105": "F107 1.32, F108 1.33, F109 1.35, O85 1.36", "F106": "Si81 1.56"}, "bader_charges_e": {"Si81": 3.27, "O85": -1.39, "C105": 2.53, "F106": -0.82, "sum over the atoms from the gas": -0.27}, "gap_eV": {"r²SCAN+rVV10": 7.12, "HSE06-D3(BJ)": 8.27}, "dipole_e_Å": -1.12}]}, "structures": {"about": "Positions in Å of the reacting groups and the atoms that hold them, with the vacuum along +z. The minima and saddles are r²SCAN+rVV10's. The slab is periodic in its plane, so two bonded atoms may be printed a cell apart.", "the path's start": "O57 5.33 11.03 11.74; Si61 7.47 13.96 11.82; O78 3.88 13.10 12.38; Si81 5.18 12.24 12.79; O85 6.50 13.16 12.83; F101 4.97 11.67 14.24; C105 5.97 14.95 15.72; F106 5.16 15.08 14.66; F107 5.78 15.98 16.53; F108 5.68 13.83 16.35; F109 7.23 14.92 15.31", "the saddle": "O57 5.47 11.35 11.63; Si61 7.48 13.94 11.81; O78 3.81 13.01 12.41; Si81 5.14 12.28 13.02; O85 6.60 13.15 12.93; F101 5.07 10.97 13.96; C105 6.90 13.83 15.16; F106 4.92 13.22 14.47; F107 6.34 14.95 15.23; F108 6.65 12.93 16.01; F109 8.11 13.84 14.78", "the path's end": "O57 5.38 11.10 11.74; Si61 7.65 14.24 11.72; O78 3.75 12.96 12.48; Si81 4.58 11.68 13.00; O85 6.75 13.80 13.03; F101 3.60 10.58 13.54; C105 7.21 13.97 14.30; F106 5.46 11.96 14.26; F107 6.20 14.28 15.10; F108 7.82 12.88 14.74; F109 8.11 14.98 14.37"}, "run_times": ["search for the lowest product with the learned potential PET-MAD and D3(BJ) (109 atoms): 312 s on 16 vCPUs (AMD EPYC).", "search for the step's paths with the learned potential PET-MAD and D3(BJ) (109 atoms): 2,256 s on 16 vCPUs (AMD EPYC).", "starts for a second search with the learned potential PET-MAD and D3(BJ) (109 atoms): 445 s on 8 vCPUs (AMD EPYC).", "searches for saddles and their ends with a learned potential, and not DFT (109 atoms): 59 s on one shared H100.", "first guesses at the step's saddles with the learned potential PET-MAD and D3(BJ) (109 atoms): 453 s on 16 vCPUs (AMD EPYC).", "relaxations with a learned potential, and not DFT (109 atoms): 40 s on one shared H100.", "checks of the proposed structures with the learned potential PET-MAD and D3(BJ) (109 atoms): 22 s on 8 vCPUs (AMD EPYC).", "single points of a molecule or a capped cluster in HSE06-D3(BJ), ωB97M-V, r²SCAN+rVV10, in a triple-zeta basis, in PySCF, 2 runs (5 to 11 atoms): 41 to 55 s each on 8 vCPUs (AMD EPYC).", "CCSD(T) of a molecule or a capped cluster in a triple-zeta basis, with MP2 in a quadruple-zeta one, in PySCF, 2 runs (5 to 11 atoms): 42 to 99 s each on 8 vCPUs (AMD EPYC).", "single points of a molecule or a capped cluster in HSE06-D3(BJ), ωB97M-V, r²SCAN+rVV10, in a triple-zeta basis, in PySCF, 3 runs (16 atoms): 93 to 198 s each on 16 vCPUs (AMD EPYC).", "CCSD(T) of a molecule or a capped cluster in a triple-zeta basis, with MP2 in a quadruple-zeta one, in PySCF, 3 runs (16 atoms): 1,157 to 1,978 s each on 16 vCPUs (AMD EPYC)."]}